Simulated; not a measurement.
{"formula": "Y3ScO6", "space_group": "R-3", "property": "core-level shift in X-ray photoemission", "of": {"line": "Y 3d", "reference": "yttrium, in space group 194"}, "method": {"name": "r²SCAN without spin–orbit coupling, with a core electron taken out of one atom in a supercell of 40 atoms, and the valence electrons relaxed (ΔSCF). Our own script subtracts the reference crystal's result", "program": "VASP 6.6.1, with our DFT code and pydefect 0.10.1 for a charged supercell's images", "known_error": "In our tests on 16 lines of oxides with a gap, 11 shifts were 0.4 to 1.5 eV above the measured ones, by 1.1 on average, and the others, which were Ti's and those of the narrow-gap Bi₂O₂Se, were up to 0.8 below them."}, "notes": ["The hole leaves the supercell charged. The screening part includes a correction of +0.65 eV for its periodic images, with the electrons' permittivity of 3.8 to 3.9 that our DFT code gives in r²SCAN.", "Counted from the valence band's top, as the known error's measurements of such crystals are too, a shift tells as much of that top as of the atom's charge. Counted from the Fermi level, as most spectra are, the line would lie higher by up to that top's real distance from the conduction band. The top is r²SCAN's, whose error differs between kinds of state, so a small shift between two crystals with unlike tops may be the functional's.", "A positive shift is a higher binding energy than the reference's. The initial-state part is from the level's depth in the ground state, and the screening part is positive where the hole is screened less well than in the reference. Satellites, vibrations and surfaces are left out.", "The level's depth is from the crystal's own cell, and the screening part from two runs of the supercell with the same settings, with the hole and without. There the hole's atom is a species of its own, and the others may have softer PAW files.", "The reference was calculated at its measured structure.", "The remaining notes are on the crystal's structure and ground state.", "The gap in r²SCAN is typically 20 to 30% too narrow, by our tests."], "structure": {"cell": {"a": 9.444, "c": 10.956}, "sites": [["Y", "18f", 0.0412, 0.267, 0.2058], ["Sc", "3a", 0, 0, 0], ["Sc", "3b", 0, 0, 0.5], ["O", "18f", 0.0278, 0.1856, 0.8797], ["O", "18f", 0.0274, 0.2092, 0.4033]], "relaxed_in": "r²SCAN", "starting_structure": "a calculated one from the Materials Cloud three-dimensional crystals database, as copied in the data set Massive Atomic Diversity"}, "values": {"binding_energy_from_the_valence_band_top_eV": 154.51, "binding_energy_shift_eV": -1.29, "initial_state_part_eV": -3.71, "screening_part_eV": 2.43, "counted_from": "the valence band's top", "reference_counted_from": "the Fermi level"}, "ground_state": {"method": "r²SCAN", "program": "our DFT code", "energy_above_hull_meV_per_atom": 0, "magnetic_order": "none"}, "run_times": {"this_property": ["Our DFT code, r²SCAN DFPT permittivity and Born charges with their ground state (20 atoms, 54 k-points, 54-point k-mesh for the density and further k-points of its own for the field's response): 11 s on 16 vCPUs (AMD EPYC).", "pydefect, image-charge correction: 1 s on 4 vCPUs (Intel Xeon).", "Its runs, timed or not, include those on its reference."]}}